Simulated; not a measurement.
{"formula": "SrZr(AsO4)2", "space_group": "C2/m", "property": "spin–orbit splittings at the band edges", "method": {"name": "r²SCAN with spin–orbit coupling", "program": "dft", "known_error": "In our tests on 11 semiconductors with no atom heavier than tellurium, r²SCAN's split-off energies were typically 5% under the measured ones (in Carrier and Wei, arXiv:cond-mat/0403409), while its gaps are usually too narrow, and its spin splittings have had only one test against measurement (Sakano et al., arXiv:1205.3005)."}, "notes": ["The bands, and so the gap, were made self-consistent with spin–orbit coupling, with no atom moved.", "The crystal has an inversion, which with time reversal keeps every level twofold, so no band's spins are split.", "Coordinates of k are in the reciprocal axes of the conventional cell.", "The remaining notes are on the crystal's structure and ground state.", "The gap in r²SCAN is typically 20 to 30% too narrow, by our tests."], "values": {"r²SCAN_gap_without_the_coupling_eV": 4.19, "r²SCAN_gap_with_the_coupling_eV": 4.19, "valence_top_at": "zone-boundary point k = (1, 0, 0)", "conduction_bottom_at": "zone-boundary point k = (1, 0, 0)", "valence_spin_splitting_meV": 0, "valence_spin_splitting_coefficient_α_eV_Å": 0, "conduction_spin_splitting_meV": 0, "conduction_spin_splitting_coefficient_α_eV_Å": 0}, "structure": {"cell": {"a": 8.453, "b": 5.604, "c": 7.6, "beta": 92.16}, "sites": [["Sr", "2a", 0, 0, 0], ["Zr", "2c", 0, 0, 0.5], ["As", "4i", 0.3668, 0, 0.7289], ["O", "4i", 0.2377, 0, 0.5549], ["O", "4i", 0.2931, 0, 0.9268], ["O", "8j", 0.0197, 0.2511, 0.2941]], "relaxed_in": "r²SCAN", "starting_structure": "a calculated one, made by putting other elements into a structure from the Materials Project or the Crystallography Open Database and relaxing it with the learned potential PET-OMat"}, "ground_state": {"method": "r²SCAN", "program": "dft", "energy_above_hull_meV_per_atom": 14, "magnetic_order": "none"}, "notes_on_the_results": {"notes": ["Without the coupling, neither edge is a threefold level that lies clear of the other bands, so no split-off energy is given."]}, "run_times": {"this_property": ["r²SCAN+SOC single point with band energies (12 atoms, 48 k-points, with a search for the band edges over many further k-points): 17 s on 16 vCPUs (AMD EPYC)."]}}